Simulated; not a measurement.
{"formula": "Sm", "space_group": "R-3m", "property": "relaxed structure and ground state", "method": {"name": "SCAN", "program": "VASP 6.6.1", "in_general": "The crystal is relaxed with density functional theory in VASP, a plane-wave PAW code, using SCAN, a meta-GGA functional, with spin. DFT starts from a learned potential's guess (PET-MAD or PET-OMat) where that lies near the starting structure, and from the starting structure too where the guess goes far. A few collinear magnetic orders are tried wherever a moment survives, and the relaxation keeps the starting symmetry unless such an order lowers it. All this is at 0 K, for perfectly ordered crystals, without zero-point energy, spin–orbit coupling, a Hubbard U or long-range dispersion forces. VASP gives the energies, forces and stresses, and our own optimiser moves the atoms and the cell, with the stress corrected for the finite cutoff.", "caveats": ["Holding 4f in the core can leave false steps in formation energy against La and Lu, which keep it in the valence. We haven't measured them in SCAN. A frozen 4f shell overstates the lanthanides' contraction. In our r²SCAN tests against measured cells, insulators' volumes were typically 2% too large with Pr or Nd and 1 to 2% too small with Dy to Tm, against 0.5% too large with Y, La or Lu.", "Our PAW files hold the 4f electrons of Sm in the core, as those of a trivalent ion, so its 4f moments and levels are left out unless a method treats that shell by name."]}, "notes": ["Sm is calculated as trivalent, with its 4f electrons held in the core, so their moment and levels are left out.", "Holding 4f in the core can leave false steps in formation energy against La and Lu, which keep it in the valence. We haven't measured them in SCAN. A frozen 4f shell overstates the lanthanides' contraction. In our r²SCAN tests against measured cells, insulators' volumes were typically 2% too large with Pr or Nd and 1 to 2% too small with Dy to Tm, against 0.5% too large with Y, La or Lu."], "structure": {"cell": {"a": 3.625, "c": 26.06}, "sites": [["Sm", "3a", 0, 0, 0], ["Sm", "6c", 0, 0, 0.2225]], "relaxed_in": "SCAN", "starting_structure": "a measured one from the Crystallography Open Database", "before_relaxation": {"space_group": "R-3m", "cell": {"a": 3.621, "c": 26.249}, "sites": [["Sm", "3a", 0, 0, 0], ["Sm", "6c", 0, 0, 0.2222]]}}, "values": {"volume_Å3_per_atom": 32.96, "density_g_per_cm3": 7.58, "formation_energy_eV_per_atom": 0.0, "band_gap_eV": 0.0, "magnetic_order_without_4f_moments": "none"}, "measured": ["Measured at an unlisted temperature: a = 3.621 Å and c = 26.249 Å (Daane et al., Acta Crystallographica, 1954; COD 9014498). The relaxed volume is 0.5% smaller. In the measured cell, the relaxed fractional coordinates put every atom within 0.01 Å of its measured place."], "notes_on_the_results": {"notes": ["Relaxed Sm: space group R-3m, 3 atoms in the primitive cell, 32.96 Å³ per atom, 7.58 g/cm³", "Neighbours: Sm1 has 12 Sm (6 at 3.57 and 6 at 3.63 Å) [cuboctahedron]. Sm2 has 12 Sm (3 at 3.57, 3 at 3.58 and 6 at 3.63 Å) [anticuboctahedron].", "Formation energy: 0.000 eV per atom, from rhombohedral Sm (space group R-3m).", "Magnetism: no moments. No lower state came from starting with parallel or opposed spins. Sm's 4f moment is left out, since its 4f electrons are held in the core.", "Band gap (SCAN): none, so it is a metal. The density of states at the Fermi level, averaged over about 0.1 eV, is 1.16 per eV per atom."]}, "run_times": {"this_calculation": ["VASP, SCAN single point, 6 runs (3 atoms, light settings): from 41 s (338 k-points) to 3.1 min (338 k-points, spin-polarised) on 4 vCPUs (AMD EPYC), summing to 8.1 min.", "VASP, SCAN single point (6 atoms, 196 k-points, spin-polarised, light settings): 1.7 min on 16 vCPUs (Intel Xeon).", "The learned potential PET-OMat, finite-difference Hessian to precondition DFT's relaxation, 2 runs (3 atoms): 7 to 12 s each on 4 vCPUs (Intel Xeon).", "VASP, SCAN relaxation (3 atoms, 242 k-points, 4 steps): 2.4 min on 4 vCPUs (AMD EPYC).", "VASP, SCAN relaxation (3 atoms, 1,250 k-points, 4 steps): 2.2 min on 16 vCPUs (Intel Xeon).", "VASP, SCAN single point with band energies (3 atoms, 578 k-points, bands at 144 k-points): 2.9 min on 4 vCPUs (AMD EPYC).", "Together these used 1.9 vCPU-hours."]}}